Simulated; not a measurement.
{"formula": "WMo3S8", "space_group": "P-6m2", "property": "phonon spectrum", "method": {"name": "harmonic phonons by finite displacements in r²SCAN+rVV10", "program": "The DFT code for the forces and phonopy 4.13 for the interpolation, with our own scripts for the force constants and sums", "known_error": "In our tests of r²SCAN on insulators without moments, the highest optical frequency at Γ, without any longitudinal shift, was typically 1.3% from the measured one (91 crystals) and the entropy at 298 K 1.2% (62), with nine in ten within about 6 and 4%, but one soft polar mode was 30% too low."}, "notes": ["The force constants are from frozen waves at 8 distinct wavevectors, on a superlattice that is at least 10 Å across.", "The LO–TO splitting is from Born charges and ε∞ found by perturbation theory with r²SCAN.", "The sums over the modes are given whether or not the crystal survives to each temperature, and leave out anharmonicity and thermal expansion.", "An instability between the calculated wavevectors could be missed, as could a weak one to a uniform strain.", "The Debye temperature is that of a Debye spectrum with the same mean frequency, and can lie far from the usual one, which rests on the sound waves.", "The dispersion's lines are in the reciprocal axes of the conventional cell, and run from Γ up to the wave that doubles the primitive cell. A point with * is interpolated, which is least sure for the lowest branches, and can make a real mode imaginary. At ζ = 0 the longitudinal modes have their shift for that direction.", "The values leave out spin–orbit coupling."], "caution": "Some of these results are doubtful; see the notes after them.", "values": {"has_imaginary_modes": null, "highest_frequency_cm-1": 473, "optical_frequencies_at_gamma_cm-1": [19, 19, 22, 22, 30, 30, 34, 38, 52, 285, 285, 286, 286, 287, 287, 297, 297, 356, 356, 384, 384, 384, 384, 384, 384, 410, 413, 415, 424, 440, 471, 473, 473], "frequencies_at_zone_boundary_cm-1": {"A": [10, 10, 12, 12, 18, 21, 26, 26, 28, 28, 46, 50, 285, 285, 286, 286, 287, 287, 297, 297, 356, 356, 384, 384, 384, 384, 384, 384, 410, 412, 415, 424, 440, 471, 473, 473], "M": [132, 147, 158, 160, 161, 176, 177, 179, 182, 236, 237, 238, 308, 309, 310, 324, 332, 335, 338, 343, 349, 362, 362, 362, 365, 365, 366, 375, 376, 388, 388, 389, 410, 410, 410, 410], "L": [132, 147, 158, 160, 161, 176, 177, 179, 182, 236, 237, 238, 308, 309, 310, 324, 332, 335, 338, 343, 349, 362, 362, 362, 365, 365, 366, 375, 376, 388, 389, 389, 410, 410, 410, 410]}, "dispersion_cm-1": {"(ζ, 0, 0)": {"ζ = 0": [0, 0, 0, 19, 19, 22, 22, 30, 30, 34, 38, 52, 285, 285, 286, 286, 287, 287, 297, 297, 356, 356, 384, 384, 384, 384, 384, 385, 410, 413, 415, 424, 440, 471, 473, 473], "ζ = 1/4*": [83, 98, 98, 99, 102, 119, 120, 122, 143, 179, 180, 181, 296, 298, 299, 312, 327, 328, 330, 339, 350, 358, 361, 362, 363, 376, 377, 377, 397, 412, 415, 415, 418, 424, 425, 426], "ζ = 1/2": [132, 147, 158, 160, 161, 176, 177, 179, 182, 236, 237, 238, 308, 309, 310, 324, 332, 335, 338, 343, 349, 362, 362, 362, 365, 365, 366, 375, 376, 388, 389, 389, 410, 410, 410, 410]}, "(ζ, ζ, 0)": {"ζ = 0": [0, 0, 0, 19, 19, 22, 22, 30, 30, 34, 38, 52, 285, 285, 286, 286, 287, 287, 297, 297, 356, 356, 384, 384, 384, 384, 384, 385, 410, 413, 415, 424, 440, 471, 473, 473], "ζ = 1/3": [145, 154, 186, 188, 188, 189, 189, 190, 190, 239, 240, 241, 322, 322, 323, 337, 341, 342, 343, 343, 344, 346, 356, 358, 361, 365, 370, 370, 370, 380, 381, 382, 396, 396, 396, 397], "ζ = 1/2": [132, 147, 158, 160, 161, 176, 177, 179, 182, 236, 237, 238, 308, 309, 310, 324, 332, 335, 338, 343, 349, 362, 362, 362, 365, 365, 366, 375, 376, 388, 389, 389, 410, 410, 410, 410]}, "(0, 0, ζ)": {"ζ = 0": [0, 0, 0, 19, 19, 22, 22, 30, 30, 34, 38, 52, 285, 285, 286, 286, 287, 287, 297, 297, 356, 356, 384, 384, 384, 384, 384, 384, 410, 413, 415, 424, 440, 471, 473, 473], "ζ = 1/4*": [6, 6, 10, 16, 16, 24, 24, 28, 29, 29, 43, 51, 285, 285, 286, 286, 287, 287, 297, 297, 355, 355, 384, 384, 384, 384, 384, 384, 410, 412, 415, 424, 440, 471, 473, 473], "ζ = 1/2": [10, 10, 12, 12, 18, 21, 26, 26, 28, 28, 46, 50, 285, 285, 286, 286, 287, 287, 297, 297, 356, 356, 384, 384, 384, 384, 384, 384, 410, 412, 415, 424, 440, 471, 473, 473]}}, "density_of_states": {"bin_width_cm-1": 25, "percent_of_modes": [0, 1, 2, 2, 3, 6, 7, 6, 3, 3, 0, 3, 9, 12, 18, 11, 12, 1, 1]}, "mean_frequency_cm-1": 293, "mean_frequency_by_element_cm-1": {"W": 177, "Mo": 247, "S": 326}, "debye_temperature_of_the_mean_frequency_K": 563, "widest_gap_cm-1": 44, "branch_groups": [{"branches": 12, "range_cm-1": [0, 241], "kinetic_energy_percent": {"Mo": 47, "S": 32, "W": 20}}, {"branches": 24, "range_cm-1": [285, 473], "kinetic_energy_percent": {"S": 84, "Mo": 14}}], "zero_point_energy_meV_per_atom": 54.6, "vibrational_free_energy_meV_per_atom": {"50 K": 54, "100 K": 53, "200 K": 44, "298 K": 26, "600 K": -67, "1000 K": -247}, "vibrational_entropy_J_per_K_mol_atoms": {"50 K": 1.2, "100 K": 4.6, "200 K": 13.4, "298 K": 21.0, "600 K": 36.8, "1000 K": 49.2}, "isochoric_heat_capacity_J_per_K_mol_atoms": {"50 K": 2.5, "100 K": 8.2, "200 K": 17.2, "298 K": 20.8, "600 K": 23.8, "1000 K": 24.5}, "isochoric_specific_heat_at_298_K_J_per_g_K": 0.343, "mean_on_site_force_constant_N_per_m": {"W": 446, "Mo": 422, "S": 214}, "rms_displacement_along_one_axis_at_298_K_Å": null, "rms_displacement_along_one_axis_at_0_K_Å": null, "rms_displacement_by_axis_at_298_K_Å": null}, "structure": {"cell": {"a": 3.172, "c": 24.897}, "sites": [["W", "1a", 0, 0, 0], ["Mo", "1b", 0, 0, 0.5], ["Mo", "2h", "1/3", "2/3", 0.2503], ["S", "2g", 0, 0, 0.1878], ["S", "2g", 0, 0, 0.3128], ["S", "2h", "1/3", "2/3", 0.0627], ["S", "2h", "1/3", "2/3", 0.4375]], "relaxed_in": "r²SCAN+rVV10", "starting_structure": "a calculated one from the Alexandria database"}, "ground_state": {"method": "r²SCAN+rVV10", "program": "dft", "energy_above_hull_meV_per_atom": 0, "magnetic_order": "none"}, "notes_on_the_results": {"notes": ["The optical frequencies at Γ are without the shift of the longitudinal modes, which takes none above the highest.", "The zone's boundary is listed only where a wave doubles the cell. The softest mode there has 48% of its kinetic energy on W, 31% on S and 21% on Mo, and moves the atoms mostly perpendicular to c.", "A mode at Γ or on the zone's boundary is too soft, beside the calculation's noise, to be sure of its frequency or that it's real, so the displacements are unsettled and may be far off, and the sums at 50 to 200 K are less sure than the rest.", "The remaining notes are on the crystal's structure and ground state.", "The crystal's relaxation began in space group P3m1 with 12 atoms in the primitive cell, and ended within 0.03 Å of the higher symmetry of space group P-6m2.", "At its size, the gap in r²SCAN+rVV10 is typically 20 to 40% too narrow, by our tests, and can be under half the real one."]}, "run_times": {"this_property": ["r²SCAN+rVV10 single point (12 atoms, 216 k-points): 16 s on 4 vCPUs (AMD EPYC).", "r²SCAN+rVV10 single point, 74 runs: from 10 s (12 atoms, 216 k-points) to 2.2 min (72 atoms, 36 k-points) on 16 vCPUs, summing to 62 min.", "r²SCAN DFPT permittivity and Born charges with their ground state (12 atoms, 162 k-points, further k-points of its own for the field's response): 25 s on 16 vCPUs (AMD EPYC).", "phonopy, phonon spectrum and thermal properties from given force constants (12 atoms): 4 s on 4 vCPUs (Intel Xeon).", "phonopy, phonon density of states from given force constants (12 atoms): 2 s on 4 vCPUs (Intel Xeon).", "phonopy, phonon dispersion from given force constants (12 atoms): 1 s on 4 vCPUs (Intel Xeon).", "Together these used 17 vCPU-hours."]}}